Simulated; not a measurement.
{"formula": "C4H14MoN2S4", "space_group": "P-1", "property": "refractive index and optical absorption", "method": {"name": "r²SCAN+rVV10 by independent particles, moved to HSE06's gap, without excitons, local fields, phonons or spin–orbit coupling", "program": "dft", "known_error": "In our tests on three crystals of molecules or rare-gas atoms the refractive index was 6 to 9% too high, partly because their relaxed cells are denser than the measured ones."}, "notes": ["The onsets rest on HSE06's gap, which is too narrow in such crystals, and leave out excitons, which lower a real edge and so take back much of that error, or reverse it. In our two tests, that gap lay 0.3 and 0.4 eV above the measured edge of absorption.", "Coordinates of k are in the reciprocal axes of the conventional cell.", "The remaining notes are on the crystal's structure and ground state.", "In a crystal of molecules, the gap in r²SCAN+rVV10 was typically 35 to 45% narrower than by G₀W₀ in our tests."], "structure": {"cell": {"a": 7.127, "b": 8.16, "c": 10.324, "alpha": 78.94, "beta": 81.97, "gamma": 83.27}, "sites": [["N", "2i", 0.221, 0.2186, 0.073], ["N", "2i", 0.2335, 0.758, 0.4495], ["H", "2i", 0.0932, 0.1983, 0.1329], ["H", "2i", 0.0959, 0.8098, 0.4387], ["H", "2i", 0.1674, 0.5114, 0.5226], ["H", "2i", 0.1719, 0.4772, 0.0723], ["H", "2i", 0.1961, 0.5706, 0.3469], ["H", "2i", 0.1968, 0.2161, 0.9774], ["H", "2i", 0.2585, 0.7743, 0.5423], ["H", "2i", 0.3201, 0.3631, 0.1899], ["H", "2i", 0.3199, 0.1189, 0.1003], ["H", "2i", 0.3246, 0.825, 0.3769], ["H", "2i", 0.4251, 0.6846, 0.9963], ["H", "2i", 0.4524, 0.4158, 0.6451], ["H", "2i", 0.4282, 0.4345, 0.8883], ["H", "2i", 0.469, 0.3826, 0.4068], ["Mo", "2i", 0.2231, 0.032, 0.7315], ["C", "2i", 0.2546, 0.5776, 0.4377], ["C", "2i", 0.289, 0.3789, 0.0873], ["C", "2i", 0.461, 0.5066, 0.4339], ["C", "2i", 0.4638, 0.4198, 0.99], ["S", "2i", 0.025, 0.8451, 0.1652], ["S", "2i", 0.1998, 0.7593, 0.767], ["S", "2i", 0.2356, 0.129, 0.5187], ["S", "2i", 0.4789, 0.0833, 0.808]], "relaxed_in": "r²SCAN+rVV10", "starting_structure": "a measured one from the Crystallography Open Database"}, "values": {"refractive_index_at_long_wavelengths": 2.08, "electronic_permittivity": 4.31, "refractive_index_at_589_nm": 2.25, "refractive_index_at_589_nm_by_polarisation": {"nearly perpendicular to the ac plane": 2.2, "at 21° from c": 2.28, "at 13° from a": 2.29}, "birefringence_at_long_wavelengths": 0.06, "birefringence_at_589_nm": 0.093, "abbe_number": 5.7, "onset_of_direct_absorption_at_1_per_μm_eV": 2.92, "onset_above_band_gap_eV": 0.06, "onset_of_direct_absorption_at_10_per_μm_eV": 2.99, "direct_absorption_at_589_nm_per_μm": 0, "efficiency_of_an_ideal_solar_cell_0.5_μm_thick_by_direct_absorption_percent": 5.3}, "ground_state": {"method": "r²SCAN+rVV10", "program": "dft", "energy_above_hull_meV_per_atom": 60, "magnetic_order": "none"}, "notes_on_the_results": {"notes": ["Every transition is moved up by 0.63 eV, which makes the least direct gap 2.90 eV, as in HSE06. The band gap in HSE06 is 2.86 eV, and without phonons nothing is absorbed between the two.", "The transition across r²SCAN+rVV10's least direct gap, at the zone-boundary point k = (0.5, 0.5, 0.5), is forbidden or nearly so: its Kane energy 2|p|²/m is under 0.01 eV. The first transition at that point whose mean Kane energy is 1 eV or more lies 1.39 eV higher. But absorption is strong just above that gap, so the transition across the least direct gap doesn't describe the edge.", "Some polarisation reaches 1 per μm at 2.91 eV, and at 3.00 eV all of them do, a spread of 0.10 eV. The first polarisation lies at 22° from c and the last at 23° from b, 84° apart.", "Up to 10 eV, the mean ε₂, smoothed by 0.1 eV, has peaks of 6.5 at 3.2 eV, 6.6 at 4.4 eV, 3.8 at 5.6 eV and 6.3 at 6.5 eV.", "Sunlight (AM1.5G) offers 2.6 mA/cm² above the band gap of 2.86 eV, of which a film 500 nm thick on a mirror, with no reflection at its front, absorbs 2.3. With only the radiative loss of a perfect absorber with that gap, a film's efficiency would be 5.3%."]}, "run_times": {"this_property": ["HSE06 single point with band energies (50 atoms, 18 k-points, bands at 7 k-points): 30 s on 32 vCPUs (AMD EPYC).", "r²SCAN+rVV10 single point with independent-particle optics (50 atoms, 32 k-points, 8-point k-mesh for the optics, 221 bands, k·p interpolation between the k-points): 45 s on 16 vCPUs (AMD EPYC).", "r²SCAN+rVV10 single point with independent-particle optics (50 atoms, 32 k-points, 1 k-point for the optics, 77 empty bands): 19 s on 16 vCPUs (AMD EPYC).", "Together these used 33 vCPU-minutes."]}}